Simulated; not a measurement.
{"formula": "Zn2Sn3O8", "space_group": "C2/m", "property": "refractive index and optical absorption", "method": {"name": "r²SCAN by independent particles, moved to HSE06's gap, without excitons, local fields, phonons or spin–orbit coupling", "program": "dft", "known_error": "In our tests on 54 crystals with direct gaps over 1.2 eV, it missed the refractive index measured below the gap by 3% on average, while Abbe numbers were about a quarter too high, and absorption near the edge was often only half the measured."}, "notes": ["The onsets share the error of HSE06's gap. In our tests on 31 oxides and halides of Zn, Cd, Ga, In, Ge, Sn or Sb, HSE06's gap was nearly always narrower than the measured one, by 0.55 eV on average.", "The remaining notes are on the crystal's structure and ground state.", "The gap of an oxide of Zn, Cd, In or tetravalent Sn in r²SCAN is often half the real one."], "values": {"refractive_index_at_long_wavelengths": 1.91, "electronic_permittivity": 3.66, "refractive_index_at_589_nm": 1.95, "refractive_index_at_589_nm_by_polarisation": {"perpendicular to the bc plane": 1.92, "along c": 1.96, "along b": 1.97}, "birefringence_at_long_wavelengths": 0.058, "birefringence_at_589_nm": 0.054, "abbe_number": 31, "onset_of_direct_absorption_at_1_per_μm_eV": 3.76, "onset_above_band_gap_eV": 0.48, "onset_of_direct_absorption_at_10_per_μm_eV": 4.66, "direct_absorption_at_589_nm_per_μm": 0, "efficiency_of_an_ideal_solar_cell_0.5_μm_thick_by_direct_absorption_percent": 0.5}, "structure": {"cell": {"a": 9.862, "b": 6.132, "c": 5.394, "beta": 99.88}, "sites": [["Zn", "4i", 0.3022, 0, 0.9284], ["Sn", "2a", 0, 0, 0], ["Sn", "4h", 0, 0.2563, 0.5], ["O", "4i", 0.1047, 0, 0.3614], ["O", "4i", 0.393, 0, 0.6316], ["O", "8j", 0.124, 0.2289, 0.8607]], "relaxed_in": "r²SCAN", "starting_structure": "a calculated one from the Alexandria database"}, "ground_state": {"method": "r²SCAN", "program": "dft", "energy_above_hull_meV_per_atom": 107, "magnetic_order": "none"}, "notes_on_the_results": {"notes": ["Every transition is moved up by 1.17 eV, which makes the least direct gap 3.28 eV, as in HSE06. That is also its band gap.", "The transition across r²SCAN's least direct gap, at Γ, is forbidden or nearly so: its Kane energy 2|p|²/m is under 0.01 eV. The first transition at that point whose mean Kane energy is 1 eV or more lies 0.45 eV higher.", "Direct absorption that is under 1 per μm, but can still matter in a thick piece, begins at the least direct gap of 3.28 eV.", "Some polarisation reaches 1 per μm at 3.72 eV, and at 4.19 eV all of them do, a spread of 0.47 eV. The first polarisation lies at 29° from a and the last along b, 90° apart.", "The remaining notes are on the crystal's structure and ground state.", "Another structure of this formula, one from the Materials Project in space group P6_3mc, lies 23 meV per atom below the crystal."]}, "run_times": {"this_property": ["HSE06 single point with band energies (13 atoms, 75 k-points, bands at 5 k-points): 24 s on 16 vCPUs (AMD EPYC).", "r²SCAN single point with independent-particle optics, 2 runs (13 atoms, 135 k-points): 17 s (1 k-point for the optics, 19 empty bands) and 6.1 min (37 empty bands) on 4 vCPUs (AMD EPYC).", "Together these used 32 vCPU-minutes."]}}